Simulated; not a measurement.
{"formula": "Zr4TiAg", "space_group": "P4/mmm", "property": "relaxed structure and formation energy", "method": {"name": "r²SCAN", "program": "dft", "known_error": "On alloys and other crystals with few anions or none in our tests, it missed measured formation enthalpies by 0.05 eV per atom and volumes by 1.5% on average. Its competing phases and elements may have used any of our builds. Put on one zero, their energies agreed within 0.13 meV per atom in nine of ten, but about one magnetic run in fifty ended in another state."}, "notes": ["The hull is built from a list of measured and predicted phases of these elements, in the same method. Most of those were relaxed by a learned potential and then loosely by DFT, which in a few left the potential's cell as it was.", "In our tests the cohesive energies of 22 transition metals missed by 0.4 eV per atom on average, and a compound carries its elements' errors in proportion.", "The states at the Fermi level are averaged over about 0.1 eV.", "A label such as Zr1 counts that element's sites, in the structure's order.", "The formation energy is relative to ω-Zr (lower in r²SCAN than its usual form), ω-Ti (lower in r²SCAN than its usual form) and fcc Ag.", "Our list of phases has no other structure of this formula, so none was compared.", "r²SCAN can give a metal moments that are too large, or that the real one lacks, and can choose the wrong order."], "values": {"formation_energy_eV_per_atom": 0.001, "energy_above_hull_meV_per_atom": 50, "cohesive_energy_eV_per_atom": 5.05, "band_gap_eV": 0.0, "states_at_fermi_level_per_eV_per_atom": 1.0, "unenhanced_sommerfeld_coefficient_mJ_per_K2_per_mol_of_atoms": 2.36, "density_g_per_cm3": 6.74, "volume_Å3_per_atom": 21.38, "magnetic_order": "antiferromagnetic", "kind_of_order_is_decided_in_this_method": true, "net_moment_μB_per_formula_unit": 0.0, "dimensions_of_bonding": 3, "is_polar": false, "nearest_neighbours_Å": {"Zr–Ti": 2.99, "Zr–Ag": 3.02}, "neighbours": {"Zr1": "4 Ag at 3.02 Å and 8 Zr (4 at 3.14 and 4 at 3.31 Å)", "Zr2": "4 Ti at 2.99 Å and 9 Zr (4 at 3.14, 4 at 3.31 and 1 at 3.70 Å)", "Ti": "8 Zr at 2.99 Å and 4 Ti at 3.31 Å [distorted cuboctahedron]", "Ag": "8 Zr at 3.02 Å and 4 Ag at 3.31 Å [cuboctahedron]"}, "lowest_mixture_of_other_formulas": [{"formula": "Zr2Ag", "space_group": "I4/mmm", "share_of_atoms": 0.5, "formation_energy_eV_per_atom": -0.097, "structure_is_from": "the Materials Project"}, {"formula": "Zr", "share_of_atoms": 0.333}, {"formula": "Ti", "share_of_atoms": 0.167}], "energy_above_that_mixture_meV_per_atom": 50}, "structure": {"cell": {"a": 3.315, "c": 11.678}, "sites": [["Zr", "2g", 0, 0, 0.337], ["Zr", "2h", 0.5, 0.5, 0.1585], ["Ti", "1a", 0, 0, 0], ["Ag", "1d", 0.5, 0.5, 0.5]], "relaxed_in": "r²SCAN", "before_relaxation": {"source": "a calculated one from the Alexandria database", "space_group": "P4/mmm", "cell": {"a": 3.138, "c": 12.958}, "sites": [["Zr", "2g", 0, 0, 0.337], ["Zr", "2h", 0.5, 0.5, 0.1609], ["Ti", "1a", 0, 0, 0], ["Ag", "1d", 0.5, 0.5, 0.5]]}}, "notes_on_the_results": {"notes": ["DFT reaches this structure both by itself and after a learned potential has taken the relaxation's first steps. No distortion of lower symmetry was looked for, except any that an order of spins or orbitals brings, so the crystal may be unstable against one."]}, "run_times": {"relaxation_and_ground_state": ["The learned potential PET-MAD, first guess at the structure, which DFT may not use (6 atoms): 15 s on 4 vCPUs (AMD EPYC).", "r²SCAN single point, 29 runs: from 7 s (6 atoms, 256 k-points, light settings) to 32 s (12 atoms, 128 k-points, spin-polarised, light settings) on 4 vCPUs (AMD EPYC), summing to 8.4 min.", "r²SCAN single point (12 atoms, 384 k-points, spin-polarised): 17 s on 16 vCPUs (AMD EPYC).", "r²SCAN relaxation, 3 runs (6 atoms): from 10 s (288 k-points, 2 steps) to 18 s (288 k-points, 6 steps) on 4 vCPUs (AMD EPYC), summing to 40 s.", "r²SCAN relaxation, 9 runs: from 8 s (12 atoms, 144 k-points, 2 steps) to 45 s (12 atoms, 144 k-points, spin-polarised, 9 steps) on 16 vCPUs (AMD EPYC), summing to 3.9 min.", "r²SCAN single point with band energies (12 atoms, 384 k-points, bands at 101 k-points, spin-polarised): 29 s on 16 vCPUs (AMD EPYC).", "Together these used 1.9 vCPU-hours."]}}